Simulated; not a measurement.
{"formula": "AlSbO3", "space_group": "R-3", "property": "phonon spectrum", "method": {"name": "harmonic phonons by finite displacements in r²SCAN+rVV10", "program": "The DFT code for the forces and phonopy 4.13 for the interpolation, with our own scripts for the force constants and sums", "known_error": "In our tests of r²SCAN on insulators without moments, the highest optical frequency at Γ, without any longitudinal shift, was typically 1.3% from the measured one (91 crystals) and the entropy at 298 K 1.2% (62), with nine in ten within about 6 and 4%, but one soft polar mode was 30% too low."}, "notes": ["The force constants are from frozen waves at 4 distinct wavevectors, on a superlattice that is at least 9 Å across.", "The LO–TO splitting is from Born charges and ε∞ found by perturbation theory with r²SCAN.", "The optical frequencies at Γ are without the shift of the longitudinal modes.", "The sums over the modes are given whether or not the crystal survives to each temperature, and leave out anharmonicity and thermal expansion.", "An instability between the calculated wavevectors could be missed, as could a weak one to a uniform strain.", "The Debye temperature is that of a Debye spectrum with the same mean frequency, and can lie far from the usual one, which rests on the sound waves.", "The dispersion's lines are in the reciprocal axes of the conventional cell, and run from Γ up to the wave that doubles the primitive cell. A point with * is interpolated, which is least sure for the lowest branches, and can make a real mode imaginary. At ζ = 0 the longitudinal modes have their shift for that direction. On a superlattice under 10 Å across, a low mode with * can be off by half or more, as one was in our test of HfVGe. Here the interpolation may well make the lowest modes too soft.", "Wavevectors q are in the reciprocal axes of the conventional cell.", "The values leave out spin–orbit coupling.", "The remaining notes are on the crystal's structure and ground state.", "The gap in r²SCAN+rVV10 is typically 20 to 30% too narrow, by our tests."], "caution": "Some of these results are doubtful; see the notes after them.", "values": {"has_imaginary_modes": false, "highest_frequency_cm-1": 823, "optical_frequencies_at_gamma_cm-1": [149, 149, 200, 248, 248, 249, 262, 262, 302, 390, 390, 448, 464, 464, 511, 511, 522, 557, 557, 562, 589, 589, 604, 693, 715, 715, 785], "highest_longitudinal_frequency_at_gamma_cm-1": 823, "frequencies_at_zone_boundary_cm-1": {"q = (0, 0, 3/2)": [27, 27, 37, 146, 146, 198, 248, 248, 262, 262, 274, 302, 390, 390, 449, 464, 464, 511, 511, 527, 557, 557, 562, 591, 591, 604, 714, 714, 787, 821], "q = (1/2, 0, 1/2)": [82, 103, 153, 155, 161, 163, 178, 230, 273, 275, 307, 331, 380, 404, 412, 458, 462, 471, 482, 541, 556, 558, 577, 591, 608, 614, 737, 753, 760, 774], "q = (0, 1/2, 1)": [83, 110, 152, 152, 159, 163, 178, 235, 274, 277, 307, 331, 381, 404, 412, 459, 462, 472, 481, 540, 556, 566, 576, 591, 609, 618, 716, 748, 768, 776]}, "dispersion_cm-1": {"(ζ, 0, 0)": {"ζ = 0": [0, 0, 0, 149, 149, 200, 248, 249, 254, 262, 262, 302, 390, 399, 448, 464, 464, 511, 511, 522, 557, 562, 574, 589, 604, 693, 715, 715, 775, 785], "ζ = 3/4*": [36, 82, 118, 150, 162, 180, 214, 241, 255, 276, 288, 318, 381, 385, 440, 467, 472, 488, 508, 525, 551, 567, 571, 603, 609, 641, 692, 726, 781, 787], "ζ = 3/2": [83, 110, 152, 152, 159, 163, 178, 235, 274, 277, 307, 331, 381, 404, 412, 459, 462, 472, 481, 540, 556, 566, 576, 591, 609, 618, 716, 748, 768, 776]}, "(ζ, ζ, 0)": {"ζ = 0": [0, 0, 0, 149, 149, 200, 248, 249, 254, 262, 262, 302, 390, 399, 448, 464, 464, 511, 511, 522, 557, 562, 574, 589, 604, 693, 715, 715, 775, 785], "ζ = 1/3*": [102, 106, 143, 146, 152, 176, 200, 201, 243, 260, 353, 354, 399, 400, 434, 436, 436, 441, 518, 522, 536, 552, 599, 607, 610, 612, 719, 760, 760, 772], "ζ = 1/2": [83, 110, 152, 152, 159, 163, 178, 235, 274, 277, 307, 331, 381, 404, 412, 459, 462, 472, 481, 540, 556, 566, 576, 591, 609, 618, 716, 748, 768, 776]}, "(0, 0, ζ)": {"ζ = 0": [0, 0, 0, 149, 149, 200, 248, 248, 262, 262, 275, 302, 390, 390, 448, 464, 464, 511, 511, 530, 557, 557, 562, 589, 589, 604, 715, 715, 785, 823], "ζ = 3/4*": [19, 19, 26, 147, 147, 199, 248, 248, 262, 262, 275, 302, 390, 390, 448, 464, 464, 511, 511, 529, 557, 557, 562, 590, 590, 604, 715, 715, 786, 822], "ζ = 3/2": [27, 27, 37, 146, 146, 198, 248, 248, 262, 262, 274, 302, 390, 390, 449, 464, 464, 511, 511, 527, 557, 557, 562, 591, 591, 604, 714, 714, 787, 821]}}, "density_of_states": {"bin_width_cm-1": 50, "percent_of_modes": [1, 4, 6, 10, 5, 8, 5, 6, 6, 10, 9, 8, 9, 1, 6, 7, 0]}, "mean_frequency_cm-1": 418, "mean_frequency_by_element_cm-1": {"Al": 432, "Sb": 179, "O": 492}, "debye_temperature_of_the_mean_frequency_K": 801, "widest_gap_cm-1": 15, "branch_groups": [{"branches": 12, "range_cm-1": [0, 360], "kinetic_energy_percent": {"Sb": 46, "O": 39, "Al": 15}}, {"branches": 18, "range_cm-1": [375, 823], "kinetic_energy_percent": {"O": 74, "Al": 23}}], "zero_point_energy_meV_per_atom": 77.7, "vibrational_free_energy_meV_per_atom": {"50 K": 77, "100 K": 76, "200 K": 69, "298 K": 55, "600 K": -20, "1000 K": -174}, "vibrational_entropy_J_per_K_mol_atoms": {"50 K": 1.2, "100 K": 3.9, "200 K": 10.3, "298 K": 16.4, "600 K": 30.7, "1000 K": 42.7}, "isochoric_heat_capacity_J_per_K_mol_atoms": {"50 K": 2.2, "100 K": 6.0, "200 K": 13.1, "298 K": 17.6, "600 K": 22.6, "1000 K": 24.0}, "isochoric_specific_heat_at_298_K_J_per_g_K": 0.447, "mean_on_site_force_constant_N_per_m": {"Al": 334, "Sb": 360, "O": 261}, "rms_displacement_along_one_axis_at_298_K_Å": null, "rms_displacement_along_one_axis_at_0_K_Å": null, "rms_displacement_by_axis_at_298_K_Å": null}, "structure": {"cell": {"a": 4.869, "c": 20.296}, "sites": [["Al", "6c", 0, 0, 0.1667], ["Sb", "6c", 0, 0, 0.4013], ["O", "18f", 0.0003, 0.3528, 0.5511]], "relaxed_in": "r²SCAN+rVV10", "starting_structure": "a calculated one from the Alexandria database"}, "ground_state": {"method": "r²SCAN+rVV10", "program": "dft", "energy_above_hull_meV_per_atom": 1, "magnetic_order": "none"}, "notes_on_the_results": {"notes": ["No mode is imaginary at the wavevectors that were calculated. Between them the interpolation dips to 13i cm⁻¹ in a few modes, which is probably its own error. Calculated directly at q = (1/8, 0, 1/8), where it gave 12i, the lowest mode is 19 cm⁻¹.", "The zone's boundary is listed only where a wave doubles the cell. The softest mode there has 61% of its kinetic energy on Sb, 25% on O and 14% on Al, and moves the atoms mostly perpendicular to c.", "The displacements are unsettled and may be far off, and the sums at 50 to 200 K are less sure than the rest, since they rest on the longest waves, which the interpolation makes too soft.", "The remaining notes are on the crystal's structure and ground state.", "Learned potentials relaxed some other structures of this formula and put them higher, and DFT didn't calculate them, so one may still be lower."]}, "run_times": {"this_property": ["r²SCAN+rVV10 single point, 11 runs (10 atoms, 128 k-points): 8 to 15 s each on 4 vCPUs (AMD EPYC), summing to 2.4 min.", "r²SCAN+rVV10 single point, 53 runs: from 8 s (20 atoms, 64 k-points) to 63 s (80 atoms, 24 k-points) on 16 vCPUs, summing to 20 min.", "r²SCAN DFPT permittivity and Born charges with their ground state (10 atoms, 81 k-points, further k-points of its own for the field's response): 12 s on 16 vCPUs (AMD EPYC).", "phonopy, phonon spectrum and thermal properties from given force constants (10 atoms): 4 s on 4 vCPUs (Intel Xeon).", "phonopy, phonon density of states from given force constants (10 atoms): 3 s on 4 vCPUs (Intel Xeon).", "phonopy, phonon dispersion from given force constants (10 atoms): 1 s on 4 vCPUs (Intel Xeon).", "Together these used 5.5 vCPU-hours."]}}